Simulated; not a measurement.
{"formula": "Tb7IrBr12", "space_group": "R-3", "property": "electric field gradients and quadrupole couplings", "method": {"name": "r²SCAN+rVV10", "program": "our DFT code", "known_error": "These runs use's own PAW data, which differ from the ground state's."}, "notes": ["The gradients are for atoms at rest. Vzz is the tensor's principal value of largest size. A coupling is the size of eQVzz/h, for the isotope's tabulated quadrupole moment Q (Stone, IAEA, INDC(NDS)-0833, 2021). A site's number counts its element's sites in the structure's order.", "Spin–orbit coupling is left out, which can move the gradients at and beside Ir. In our tests it moved some heavy elements' by next to nothing, and Bi's in Bi₂Se₃ by over half.", "Any hyperfine field from the 4f moments of Tb is left out.", "The remaining notes are on the crystal's structure and ground state.", "Tb is calculated as trivalent, with its 4f electrons held in the core, so their moment and levels are left out. Its PAW file is pslibrary's, regenerated with an added f projector that was set by agreement with VASP."], "caution": "Some of these results are doubtful; see the notes after them.", "structure": {"cell": {"a": 14.605, "c": 10.137}, "sites": [["Tb", "3a", 0, 0, 0], ["Tb", "18f", 0.0455, 0.1678, 0.3515], ["Ir", "3b", 0, 0, 0.5], ["Br", "18f", 0.0187, 0.5877, 0.1611], ["Br", "18f", 0.0489, 0.1781, 0.8427]], "relaxed_in": "r²SCAN+rVV10", "starting_structure": "a guess, made by putting other elements into another crystal's structure, and relaxing or resizing it with learned potentials"}, "values": {"sites": {"Tb1": {"Vzz_1e21_V_per_m2": null}, "Tb2": {"Vzz_1e21_V_per_m2": null}, "Ir": {"Vzz_1e21_V_per_m2": -0.74, "asymmetry": 0.0, "Vzz_axis": "along c", "isotope": "191Ir", "quadrupole_coupling_size_MHz": 14.6, "highest_NQR_line_MHz": 7.3}, "Br1": {"Vzz_1e21_V_per_m2": -9.17, "asymmetry": 0.91, "isotope": "79Br", "quadrupole_coupling_size_MHz": 68.5, "highest_NQR_line_MHz": 38.7}, "Br2": {"Vzz_1e21_V_per_m2": 3.94, "asymmetry": 0.18, "isotope": "79Br", "quadrupole_coupling_size_MHz": 29.4, "highest_NQR_line_MHz": 14.8}}}, "ground_state": {"method": "r²SCAN+rVV10", "program": "our DFT code", "energy_above_hull_meV_per_atom": 4, "magnetic_order_without_4f_moments": "none"}, "notes_on_the_results": {"notes": ["In 10²¹ V/m², Vzz comes out as +1.34 (asymmetry 0.00) at Tb1 and −19.1 (asymmetry 0.19) at Tb2. That isn't given as a value, since the 4f electrons are frozen as a round shell, which leaves out their own gradient.", "By Löwdin's projections in our DFT code, Ir's d orbitals hold 7.78 electrons, and dxy + dx²−y² − (dxz + dyz)/2 − dz² is 0.00, with z along the axis of Vzz. These counts move charge from anions to cations, so they compare only between sites with like neighbours, and to about 0.03 electron. A positive imbalance makes Vzz more positive, but uneven p orbitals, which aren't counted, often outweigh it.", "The gradient at Ir is less sure than the known error says.", "Where the asymmetry is near 1, Vzz's sign and axis say little.", "The remaining notes are on the crystal's structure and ground state.", "A further run in VASP shows that spin–orbit coupling may open, close or invert a gap in the ground state.", "In r²SCAN+rVV10, a gap as narrow as this crystal's is often half the real one, or less."]}, "run_times": {"this_property": ["Our DFT code, r²SCAN+rVV10 single point with electric field gradients (20 atoms, 4×4×4 k-mesh): 24 s on 4 vCPUs (Intel Xeon).", "Our DFT code, r²SCAN+rVV10 single point (20 atoms, 4×4×4 k-mesh): 25 s on 16 vCPUs (Intel Xeon).", "Together these used 8.3 vCPU-minutes."]}}